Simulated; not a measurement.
{"formula": "PuH2Cl6", "space_group": "C2/c", "property": "refractive index and optical absorption", "method": {"name": "r²SCAN+rVV10 by independent particles, moved to HSE06's gap, without excitons, local fields, phonons or spin–orbit coupling", "program": "dft", "known_error": "We have no test on magnets, and in our tests on 54 other crystals with direct gaps over 1.2 eV, it missed the refractive index measured below the gap by 3% on average."}, "notes": ["Spin–orbit coupling, which is left out, splits a partly filled f shell, and may change the gap and this spectrum markedly.", "The onsets share the error of HSE06's gap. We have no test on such magnets, and in our tests on four magnetic dioxides of actinides HSE06 missed the measured gap by 0.3 eV on average.", "The remaining notes are on the crystal's structure and ground state.", "A partly filled 5f shell has several states in r²SCAN, and a calculation can end in one that is up to 0.1 eV per atom above the lowest, with another gap and another ranking of the magnetic orders.", "r²SCAN puts the filled 5f levels of plutonium too high and the empty ones too low, so the real gap may be much wider than r²SCAN's, as it was by 1.5 to 2 eV in our tests of three dioxides.", "r²SCAN+rVV10 can choose the wrong magnetic order, or give one to a crystal that really has none."], "caution": "Some of these results are doubtful; see the notes after them.", "structure": {"cell": {"a": 12.373, "b": 11.056, "c": 6.653, "beta": 98.67}, "sites": [["Pu", "4e", 0, 0.1093, 0.25], ["H", "8f", 0.1217, 0.4643, 0.7863], ["Cl", "8f", 0.1164, 0.0731, 0.615], ["Cl", "8f", 0.1272, 0.2583, 0.1344], ["Cl", "8f", 0.1297, 0.4111, 0.6163]], "relaxed_in": "r²SCAN+rVV10", "starting_structure": "a calculated one from the Alexandria database"}, "values": {"refractive_index_at_long_wavelengths": 1.79, "electronic_permittivity": 3.21, "refractive_index_at_589_nm": 1.87, "refractive_index_at_589_nm_by_polarisation": {"at 28° from a": 1.77, "at 19° from c": 1.91, "along b": 1.92}, "birefringence_at_long_wavelengths": 0.104, "birefringence_at_589_nm": 0.147, "abbe_number": null, "onset_of_direct_absorption_at_1_per_μm_eV": 2.48, "onset_above_band_gap_eV": 0.13, "onset_of_direct_absorption_at_10_per_μm_eV": 4.03, "direct_absorption_at_589_nm_per_μm": 0, "efficiency_of_an_ideal_solar_cell_0.5_μm_thick_by_direct_absorption_percent": 12.0}, "ground_state": {"method": "r²SCAN+rVV10", "program": "dft", "energy_above_hull_meV_per_atom": 58, "magnetic_order": "ferromagnetic", "kind_of_order_is_decided_in_this_method": false}, "notes_on_the_results": {"notes": ["Every transition is moved up by 1.37 eV, which makes the least direct gap 2.42 eV, as in HSE06. The band gap in HSE06 is 2.35 eV, and without phonons nothing is absorbed between the two.", "The transition across r²SCAN+rVV10's least direct gap, at Γ, is forbidden or nearly so: its Kane energy 2|p|²/m is under 0.01 eV. No transition at that point up to 3.0 eV higher has a mean Kane energy of 1 eV.", "Some polarisation reaches 1 per μm at 2.45 eV, and at 2.83 eV all of them do, a spread of 0.38 eV. The first polarisation lies along b and the last along a, 90° apart.", "Up to 9 eV, the mean ε₂, smoothed by 0.1 eV, has peaks of 0.79 at 3.1 eV, 0.92 at 4.2 eV, 1.6 at 6.1 eV and 2.0 at 7.2 eV.", "The mean index rises by 0.1224 from 656 to 486 nm, for an Abbe number of 7.1, which doesn't count, since the crystal absorbs at or near those wavelengths.", "Sunlight (AM1.5G) offers 8.2 mA/cm² above the band gap of 2.35 eV, of which a film 500 nm thick on a mirror, with no reflection at its front, absorbs 6.4 by direct transitions. With only the radiative loss of a perfect absorber with that gap, a film's efficiency would be 12.0%. That is as uncertain as the absorption near the edge.", "The shift exceeds the gap that it corrects, so the strength of the absorption near the edge is uncertain. Where that absorption is strong, the index is uncertain too, even at long wavelengths. In a magnet one shift for all transitions is crude, and those within an ion's own shell, which colour many such crystals, are missing. Local fields would lower the index and the absorption most for light polarised perpendicular to its chains. With Pu, spin–orbit coupling could lower the edge by anything from almost nothing to about 1.2 eV, and no value from this spectrum is corrected for that. If p, d or f levels of Pu form a band edge, spin–orbit coupling mixes them, which can brighten a weak or forbidden transition, though not one that parity forbids, and can shrink the spread between polarisations. r²SCAN+rVV10 misplaces the f levels of Pu, so the transitions from or to them are unreliable.", "The remaining notes are on the crystal's structure and ground state.", "The ground state's moments on plutonium are the spins alone, without the orbital moments that spin–orbit coupling brings. The real moments on plutonium, and their order, may be quite different, or they may vanish.", "The magnetic order is undecided, since the lowest states are too close to rank with confidence.", "The magnetic order is in doubt, since the runs that ranked the orders may have filled the orbitals differently."]}, "run_times": {"this_property": ["HSE06 single point with band energies, 2 runs (18 atoms, 16 k-points, bands at 2 k-points, spin-polarised): 7.1 to 11 min each on 16 vCPUs.", "PBEsol+U single point, 2 runs (18 atoms, 9 k-points, spin-polarised): 27 to 40 s each on 4 vCPUs (Intel Xeon).", "PBEsol+U search for the lowest filling of the orbitals (18 atoms, 9 k-points, spin-polarised, light settings): 2.8 min on 4 vCPUs (Intel Xeon).", "r²SCAN+rVV10 single point with independent-particle optics, 2 runs (18 atoms, 90 k-points, spin-polarised): 2.6 min (1 k-point for the optics, 51 empty bands) and 23 min (106 empty bands, k·p interpolation between the k-points) on 16 vCPUs (Intel Xeon).", "Together these used 12 vCPU-hours."]}}